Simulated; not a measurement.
{"formula": "Mg6NiCrO8", "space_group": "P4/mmm", "property": "altermagnetism and spin splitting", "method": {"name": "r²SCAN+U (U = 2.4 eV on Ni and 1 eV on Cr)", "program": "dft", "known_error": "Its classing of a given order agreed with a second analysis for all 137 antiferromagnets in our tests, so it is as sure as the calculated order and structure."}, "notes": ["In the calculated order, spins are opposed in all of the Cr–Cr pairs at 4.18 Å and in all of the Ni–Ni pairs at 4.18 Å. The real crystal's pattern can be another.", "The remaining notes are on the crystal's structure and ground state.", "In our tests on oxides, the gap in r²SCAN with a U missed measured ones by 0.5 eV on average, and was about as often too wide as too narrow.", "r²SCAN+U can choose the wrong magnetic order, or give one to a crystal that really has none."], "caution": "The crystal's structure or ground state is in some doubt; see the notes after the results.", "structure": {"cell": {"a": 4.179, "c": 8.654}, "sites": [["Mg", "1a", 0, 0, 0], ["Mg", "1b", 0, 0, 0.5], ["Mg", "4i", 0, 0.5, 0.2429], ["Ni", "1c", 0.5, 0.5, 0], ["Cr", "1d", 0.5, 0.5, 0.5], ["O", "2e", 0, 0.5, 0.5], ["O", "2f", 0, 0.5, 0], ["O", "2g", 0, 0, 0.2507], ["O", "2h", 0.5, 0.5, 0.2396]], "relaxed_in": "r²SCAN+U (U = 2.4 eV on Ni and 1 eV on Cr)", "starting_structure": "a calculated one from the Alexandria database"}, "values": {"is_altermagnet": false, "largest_spin_moment_within_a_sphere_μB": 3.11}, "ground_state": {"method": "r²SCAN+U", "program": "dft", "energy_above_hull_meV_per_atom": 111, "magnetic_order": "antiferromagnetic"}, "notes_on_the_results": {"notes": ["It isn't an altermagnet, since a translation takes one spin's atoms to the other's, which makes the two spins' bands the same at every k-point. None of the orders that were searched is one.", "The remaining notes are on the crystal's structure and ground state.", "The lowest calculated mixture of competing phases rests on the fitted energy of Ni, with which that metal's compounds are usually off by 0.1 eV for each of its atoms, and seldom by over 0.3. Alloys and other metal-rich compounds of Ni are left out in r²SCAN+U, and one of them might lower the mixture.", "Against the structure on which the magnetic orders were first compared, the lowest one's relaxation strains the crystal by up to 3.4% and shifts atoms by up to 0.14 Å."]}}